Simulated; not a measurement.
{"formula": "CoPtSn4", "space_group": "R-3m", "property": "orbital make-up of the electronic states", "method": {"name": "r²SCAN, with Löwdin's projections of the states", "program": "our DFT code", "known_error": "In our tests on 61 crystals, our DFT code and VASP agreed within 0.05 eV on a centre and 1 point on a share nine times in ten, but another choice of orbitals often changes a share by 10 to 60% of itself, and typically moves a centre by 0.1 eV, or by 0.3 for an early metal's d and 0.7 for a metal's p."}, "notes": ["Our DFT code projects the states on free atoms' orbitals, made orthogonal by Löwdin's method, and our own script averages over energy, so counts and shares are approximate.", "A shell's centre is the mean energy of the middle 80% of its filled states, over all its element's atoms, and its marks are the means around their 10% and 90% points. Its count includes its share of the bonds, so a formally empty shell has one too.", "Energies are from the Fermi level, and states are counted down to −12 eV, or −17 for Sn 5s and Sn 5p. A shell may have gaps between its marks, so its centre is a mean and needn't be a level. Weight in a distant band can pull a mark far out, and the centre too.", "Densities of states are of both spins, and are converged to about 5%, except beside narrow peaks and in dips. Those at the Fermi level are averaged over about 0.1 eV, so beside a steep edge they take in its tail.", "The rest of the states lies in shells that aren't named, such as most elements' outer s, or in no orbital, as between the atoms. Most metals' empty p shells aren't projected on, so their neighbours' counts and shares take in part of that weight.", "These states are calculated without spin–orbit coupling, which would split Pt 5d and Sn 5p.", "The remaining notes are on the crystal's structure and ground state.", "r²SCAN puts the magnetic metals Cr, Fe and Co too low in energy beside many of their compounds, so one that has been made can seem unstable, most of all where that element is among its competing phases. r²SCAN puts grey tin, the reference for Sn, about 0.1 eV per atom too far below white tin, the metal (against the real difference in Mehl et al., arXiv:2010.07168). So a metal's formation energy can be about 0.1 eV too high for each Sn atom, as our fit to measured intermetallics also finds, with a wide scatter. That changes its energy above the hull only where elemental Sn is a competing phase."], "structure": {"cell": {"a": 4.447, "c": 21.95}, "sites": [["Co", "3a", 0, 0, 0], ["Pt", "3b", 0, 0, 0.5], ["Sn", "6c", 0, 0, 0.1197], ["Sn", "6c", 0, 0, 0.3706]], "relaxed_in": "r²SCAN", "starting_structure": "a guess, made by putting other elements into another crystal's structure, and relaxing or resizing it with learned potentials"}, "values": {"filled_shells": {"Co 3d": {"electrons_per_atom": 8.1, "centre_eV": -1.51, "lower_mark_eV": -3.0, "upper_mark_eV": -0.7}, "Pt 5d": {"electrons_per_atom": 9.0, "centre_eV": -4.05, "lower_mark_eV": -5.9, "upper_mark_eV": -2.3}, "Sn 5s": {"electrons_per_atom": 1.4, "centre_eV": -7.75, "lower_mark_eV": -10.6, "upper_mark_eV": -2.5}, "Sn 5p": {"electrons_per_atom": 2.6, "centre_eV": -3.92, "lower_mark_eV": -8.5, "upper_mark_eV": -0.9}}, "states_at_the_fermi_level_per_eV_per_atom": 0.25, "mean_states_per_eV_per_atom_in_ranges_from_the_fermi_level": {"−1.5 to 0 eV": 0.83, "−0.3 to 0 eV": 0.29, "0 to 0.3 eV": 0.28, "0 to 1.5 eV": 0.42}, "shares_at_the_fermi_level_percent": {"Sn 5p": 48, "Co 3d": 25, "Sn 5s": 12, "Pt 5d": 6, "the rest": 9}, "states_at_the_fermi_level_per_eV_per_atom_of_its_element": {"Co 3d": 0.36, "Pt 5d": 0.091, "Sn 5s": 0.046, "Sn 5p": 0.18}}, "ground_state": {"method": "r²SCAN", "program": "our DFT code", "energy_above_hull_meV_per_atom": 14, "magnetic_order": "none"}, "notes_on_the_results": {"notes": ["Within 1.5 eV of the Fermi level the density of states, per eV and atom and averaged over about 0.1 eV, is highest (1.73) at −1.35 eV. It stays above half of that from −1.48 to −0.68 eV. Within 1.5 eV of the Fermi level it is lowest (0.25) at the Fermi level."]}, "run_times": {"this_property": ["Our DFT code, r²SCAN single point with density of states (6 atoms, 9×9×9 k-mesh, 17×17×17 k-mesh for the density of states): 19 s on 16 vCPUs (AMD EPYC)."]}}